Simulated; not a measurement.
{"formula": "CdO", "space_group": "P6_3mc", "property": "relaxed structure and formation energy", "method": {"name": "r²SCAN", "program": "dft", "known_error": "On oxides and halides in our tests, it missed measured formation enthalpies by 0.07 eV per atom and volumes by 1% on average. Its competing phases and elements may have used any of our builds. Put on one zero, their energies agreed within 0.13 meV per atom in nine of ten, but about one magnetic run in fifty ended in another state."}, "notes": ["DFT took every step of the relaxation. No distortion of lower symmetry was looked for, except any that an order of spins or orbitals brings, so the crystal may be unstable against one.", "The hull is built from a list of measured and predicted phases of these elements, in the same method. Most of those were relaxed by a learned potential and then loosely by DFT, which in a few left the potential's cell as it was.", "The formation energy is relative to hcp Cd and O₂ molecules.", "The relaxed crystal is itself among the listed phases, one from the Materials Project.", "The gap of an oxide of Zn, Cd, In or tetravalent Sn in r²SCAN is often half the real one."], "caution": "Some of these results are doubtful; see the notes after them.", "structure": {"cell": {"a": 3.652, "c": 5.626}, "sites": [["Cd", "2b", "1/3", "2/3", 0], ["O", "2b", "1/3", "2/3", 0.3947]], "relaxed_in": "r²SCAN", "before_relaxation": {"source": "a calculated one from the Open Quantum Materials Database", "space_group": "Cmc2_1", "cell": {"a": 3.852, "b": 6.054, "c": 5.561}, "sites": [["Cd", "4a", 0, 0.1757, 0], ["O", "4a", 0, 0.1769, 0.4027]]}}, "values": {"formation_energy_eV_per_atom": -1.179, "energy_above_hull_meV_per_atom": 78, "cohesive_energy_eV_per_atom": 3.13, "band_gap_eV": 0.18, "gap_is_direct": true, "least_direct_gap_eV": 0.18, "density_g_per_cm3": 6.56, "volume_Å3_per_atom": 16.25, "magnetic_order": "none", "dimensions_of_bonding": 3, "is_polar": true, "nearest_neighbours_Å": {"Cd–O": 2.19}, "neighbours": {"Cd": "4 O (3 at 2.19 and 1 at 2.22 Å) [CdO₄ tetrahedron, angles 106 to 113°]", "O": "4 Cd (3 at 2.19 and 1 at 2.22 Å)"}, "shortest_distances_of_other_pairs_Å": {"Cd–Cd": 3.52}, "lowest_mixture_of_other_formulas": [{"formula": "Cd4O3", "space_group": "R-3m", "share_of_atoms": 0.7, "formation_energy_eV_per_atom": -1.024, "structure_is_from": "Alexandria"}, {"formula": "CdO2", "space_group": "Pa-3", "share_of_atoms": 0.3, "formation_energy_eV_per_atom": -0.67, "structure_is_from": "the Materials Project"}], "energy_above_that_mixture_meV_per_atom": -261, "lower_form_from_a_second_start": {"space_group": "P6_3/mmc", "cell": {"a": 3.866, "c": 4.734}, "sites": [["Cd", "2c", "1/3", "2/3", 0.25], ["O", "2d", "1/3", "2/3", 0.75]]}}, "measured": ["Measured on CdO (Fm-3m): band gap 0.84 eV (100 K, thermoreflectance).", "Measured on CdO (Fm-3m): cohesive energy 148 kcal/mol.", "Measured on CdO (rock salt, Fm-3m): cohesive energy 147.5 kcal/mol.", "Measured on CdO (cubic, Fm-3m): density 8150 kg/m³, or 8.15 g/cm³ (298 K).", "Measured on CdO (halite type, Fm-3m): density 8.21 g/cm³.", "Measured on CdO (monteponite, Fm-3m): formation enthalpy -61.7 kcal/mol (298 K).", "Measured on CdO (Fm-3m): formation enthalpy -62.35 kcal/mol (298 K).", "Measured on CdO (monteponite, Fm-3m): formation enthalpy -258.2 kJ/mol.", "Measured on CdO (phase not stated): optical gap 2.1 eV (table mostly from optical gaps).", "Measured on CdO (Fm-3m): optical gap 2.1 eV (mostly optical gaps, may exceed electronic gap).", "Measured on CdO (Fm-3m): smallest direct gap 2.22 eV (polycrystal, optical, degenerate n-type, annealed at 800 C, Burstein-shifted, photocurrent spectroscopy).", "Measured on CdO (rocksalt, Fm-3m): smallest direct gap 2.3 eV (optical band gap).", "Measured on CdO (Fm-3m): volume 12.94 Å³/atom (diffraction).", "Measured on CdO (Fm-3m): volume 12.95 Å³/atom (diffraction)."], "notes_on_the_results": {"notes": ["With a gap as narrow as this crystal's, r²SCAN can put the wrong valley lowest, as it does in Ge.", "The crystal's relaxation began in space group Cmc2_1 with 4 atoms in the primitive cell, and ended within 0.03 Å of the higher symmetry of space group P6_3mc.", "Through its 4 O, Cd shares corners with 12 Cd (Cd–O–Cd 106 to 113°).", "Started from a learned potential's guess instead, DFT relaxes the crystal into another form, with space group P6_3/mmc and 15.32 Å³ per atom, which is 30 meV per atom lower.", "Neighbours in that form: Cd has 5 O (3 at 2.23 and 2 at 2.37 Å) [CdO₅ trigonal bipyramid]. O has 5 Cd (3 at 2.23 and 2 at 2.37 Å). The shortest Cd–Cd distance is 3.25 Å.", "The other values and the later notes are of the crystal, and not of that form.", "The crystal lies 78 meV per atom above another structure of this formula, a measured one (COD 9006671) in space group Fm-3m. That structure has a formation energy of −1.257 eV per atom and 13.0 Å³ per atom, and is listed with 2 atoms in its primitive cell. On its own mesh of k-points, that structure's gap is 0.1 eV in r²SCAN (a full calculation, which looks between those k-points, may find it up to 1 eV narrower, or closed).", "No moments survive from a start with parallel spins.", "The band gap is direct, at Γ."]}, "run_times": {"relaxation_and_ground_state": ["The learned potential PET-MAD, first guess at the structure, which DFT may not use (4 atoms): 13 s on 4 vCPUs (AMD EPYC).", "r²SCAN single point, 9 runs (4 atoms): from 5 s (294 k-points, spin-polarised, light settings) to 12 s (672 k-points) on 4 vCPUs (AMD EPYC), summing to 71 s.", "r²SCAN relaxation, 5 runs (4 atoms): from 8 s (600 k-points, 2 steps) to 14 s (288 k-points, 5 steps) on 4 vCPUs (AMD EPYC), summing to 56 s.", "r²SCAN single point with band energies, 2 runs (4 atoms, 384 k-points): 7 s (bands at 4 k-points) and 13 s (bands at 292 k-points) on 4 vCPUs (AMD EPYC).", "Together these used 11 vCPU-minutes."]}}